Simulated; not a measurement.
{"formula": "Gd2Zn(SO4)2(TeO3)2", "space_group": "P-1", "property": "vacancy", "of": {"defect": "Te vacancy", "charge": 0}, "method": {"name": "r²SCAN supercell, relaxed in a fixed cell", "program": "dft", "known_error": "In 25 pure metals the vacancy's energy was 0.3 eV from the measured one on average and up to 1.1 eV off, and five vacancies other than O's in compounds with a gap were 0.2 to 1.1 eV too low; no alloy or metallic compound was checked, and of magnetic compounds only two oxides, whose O vacancies were 0.3 and 0.9 eV too high."}, "notes": ["It is in a ferromagnetic supercell of 105 atoms that repeats every 10.9 Å.", "In the compound the chemical potential of Te is at most its element's, and wherever it is lower, the vacancy costs less by as much.", "Only the neutral defect was calculated, though in a crystal with a gap a charged one may cost less.", "The values leave out spin–orbit coupling.", "The remaining notes are on the crystal's structure and ground state.", "The gap in r²SCAN is typically 20 to 30% too narrow, by our tests.", "With spin–orbit coupling a gap in r²SCAN is usually too narrow, so it needn't be nearer the real one than the gap without.", "r²SCAN can choose the wrong magnetic order, or give one to a crystal that really has none."], "caution": "The crystal's structure or ground state is in some doubt; see the notes after the results.", "structure": {"cell": {"a": 5.286, "b": 7.879, "c": 8.147, "alpha": 64.13, "beta": 73.21, "gamma": 85.59}, "sites": [["Gd", "2i", 0.0813, 0.2516, 0.5167], ["Zn", "1a", 0, 0, 0], ["Te", "2i", 0.4837, 0.7293, 0.1587], ["S", "2i", 0.2363, 0.7526, 0.7522], ["O", "2i", 0.1057, 0.5912, 0.7567], ["O", "2i", 0.1281, 0.7721, 0.9303], ["O", "2i", 0.1798, 0.9218, 0.589], ["O", "2i", 0.2503, 0.924, 0.1638], ["O", "2i", 0.253, 0.5627, 0.3921], ["O", "2i", 0.2801, 0.1923, 0.7512], ["O", "2i", 0.4764, 0.2688, 0.281]], "relaxed_in": "r²SCAN", "starting_structure": "a calculated one from the Materials Project"}, "values": {"formation_energy_with_its_atom_put_in_its_element_eV": 6.28, "the_same_with_no_atom_moved_eV": 10.06, "element_as": "trigonal Te (space group P3_121)", "change_of_net_moment_muB": 0.0}, "ground_state": {"method": "r²SCAN", "program": "dft", "energy_above_hull_meV_per_atom": 0, "magnetic_order": "ferromagnetic", "kind_of_order_is_decided_in_this_method": false}, "notes_on_the_results": {"notes": ["Relaxing moves the nearest atoms: 3 O by between 0.91 Å inwards and 0.15 Å outwards. That counts only the distance from the site, and the whole move is up to 1.63 Å. The distances that shorten by 0.4 Å or more, to under 3.6 Å, are 1 O–O from 2.88 to 1.43 Å, 1 O–O from 2.64 to 1.47 Å, 1 O–Zn from 4.78 to 2.93 Å, 1 O–Zn from 4.00 to 3.15 Å, 1 O–O from 2.75 to 2.35 Å and 1 O–O from 4.75 to 3.43 Å.", "The crystal's gap in r²SCAN is 4.35 eV, and the vacancy leaves 2.0 electrons in it, about 0.8 eV above the valence band. Its empty levels lie down to about 0.2 eV under the conduction band.", "A learned potential (PET-OMat) gave DFT its first guess. It also pushed the atoms around this vacancy to look for other minima, and the lowest that it reached in that way led DFT to a higher form. Six further starting structures for DFT had a new bond between two of the vacancy's anions, or one anion moved into the empty site. One of the first kind gave the lowest form. Also relaxed: the same site from a starting structure with an anion in the empty site, 0.25 eV higher (its largest move is O's 1.96 Å, its shortest new contact is O–O at 1.44 Å and its highest filled level lies about 1.6 eV above the valence band); the same site from a starting structure with bonded anions, 0.35 eV higher (its largest move is O's 1.56 Å, its shortest new contact is O–O at 1.43 Å and its highest filled level lies about 1.1 eV above the valence band); the same site from a pushed guess, 0.79 eV higher (its largest move is O's 1.35 Å, its shortest new contact is O–O at 1.27 Å and its highest filled level lies about 0.6 eV above the valence band); the same site from a starting structure with bonded anions, 0.84 eV higher; the same site from the undistorted crystal, 2.99 eV higher.", "The remaining notes are on the crystal's structure and ground state.", "The magnetic order is undecided, since the lowest states are too close to rank with confidence."]}, "run_times": {"this_property": ["The learned potential PET-OMat, relaxations of a supercell with a vacancy (104 atoms, 1 defect position): 2.6 min on 16 vCPUs (Intel Xeon).", "r²SCAN relaxation in a fixed cell, 9 runs (4 k-points, spin-polarised): from 72 s (104 atoms, 9 steps) to 8.6 min (104 atoms, 30 steps) on 16 vCPUs, summing to 33 min.", "r²SCAN single point, 4 runs (spin-polarised): from 17 s (21 atoms, 60 k-points) to 2.1 min (104 atoms, 4 k-points) on 16 vCPUs (Intel Xeon), summing to 6.0 min.", "r²SCAN single point (21 atoms, 20 k-points, spin-polarised): 52 s on 4 vCPUs (Intel Xeon).", "Together these used 11 vCPU-hours.", "Its runs, timed or not, include those on the perfect crystal, but not any shared ones behind its element's energy."]}}